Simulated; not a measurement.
{"material": "amorphous SiO₂/largely crystalline HfO₂ with an oxide layer of 75% Pa and 25% B", "family": "dipole layers between amorphous silica and largely crystalline hafnia", "design": {"dopant": "B", "codopant": "Pa", "share": 75}, "added_cations_1e14_per_cm2": {"B": 1.81, "Pa": 5.44}, "method": "Learned potentials made this structure. NEP89 quenched the two films, and PET-MAD relaxed them, and then, with every mass set to 25 u, melted the middle of the stack at 5000 K, held it at 3200 K for 4.5 ps, cooled it to 1400 K in 9 ps and then to 100 K, and relaxed it. r²SCAN at 500 eV (PAW, Γ point, dipole correction) then relaxed it for up to 12 steps, towards 0.12 eV/Å. Atoms tagged 0 stayed where the potentials put them, and those tagged 2 moved as one body. The undoped stacks' and crystalline oxides' values were calculated beforehand in the DFT code, with the same PAW files. A threshold shift is the vacuum step of a blank, which is the same stack with a layer of HfO₂, less this stack's.", "check_against_measurements": "This method missed its check: for six elements, differences between mean shifts were 0.32 V off, where 0.25 was allowed and predicting no change gives 0.44. That supports a large change's direction, and not its size. The other quantities are unchecked. No measured shift was compared for B. No measured shift was compared for Pa.", "limits": "There is no silicon channel, gate metal or fixed charge, and the layer was put at the interface by hand. The potentials have no explicit long-range electrostatics. PET-MAD's energies favour large dipoles more than r²SCAN's do, so it probably exaggerates differences between layers. The slab's free faces can set its gap. The melt's height is fixed by an assumed volume for each oxide, which the added thickness mostly repeats.", "note": "This is one small glass. Its step scatters from glass to glass by 0.6 to 1.2 V, depending on the layer, so only the mean of many is a prediction. A state's shares are as the DFT code divides it among the atoms, and another division would give other shares.", "zero_of_the_shifts": "The blank only adds HfO₂ to HfO₂, which should shift nothing, yet its vacuum step lies 0.26 ± 0.05 V from that of the stack with no layer, for an unknown cause. So the zero of these shifts is unsure by about that much, and those from the blank were mostly more negative than the measured ones. This layer's mean shift is negative from the blank and positive from the stack with no layer, so the calculation doesn't show which way it moves a threshold.", "threshold_shift_of_all_cells_V": {"mean": -0.244, "standard_error": 0.064, "cells": 126, "mean_from_the_stack_with_no_layer": 0.022}, "r2SCAN": {"vacuum_step_hafnia_less_silica_eV": -1.537, "slab_gap_eV": 3.115, "highest_filled_state_shares": {"O": 0.95, "Si": 0.0, "Hf": 0.05, "Pa": 0.0, "B": 0.0}, "lowest_empty_state_shares": {"O": 0.12, "Si": 0.0, "Hf": 0.01, "Pa": 0.87, "B": 0.0}, "threshold_shift_V": 0.308, "largest_force_left_eV_per_angstrom": 0.58, "dopants": {"B": {"effective_coordination_number": 2.99, "oxygen_bond_angstrom": 1.371, "share_of_its_oxygens_on_Si": 0.5, "share_of_its_oxygens_on_Hf": 0.0}, "Pa": {"effective_coordination_number": 5.35, "oxygen_bond_angstrom": 2.166, "share_of_its_oxygens_on_Si": 0.12, "share_of_its_oxygens_on_Hf": 0.5}}, "Si_O_Si_bridges": 45, "oxygens_on_one_Si": 6, "O_O_bonds": 0}, "structure_from_the_learned_potentials": {"cell_angstrom": [10.5, 10.5, 30.0], "elements": "O Si O O Si Si O O O O O Si O Si O Si O O Si O O O O Si Si O Si O Si O Si O O O Si Si O O Si O O O Si O Si O Si Si Si O O O Si Si O O O Si O O O O O O O Si O O O O O O O O O Hf Hf O O O O O O O O Hf O O O O O O O Hf O O O O O O Hf Hf O O O O Hf O Hf Hf O O O Hf Hf O O O O Hf O O O Hf O Hf O O O Hf Hf Hf O Hf O Hf O Hf Hf Hf Hf O O Hf O Pa Pa B O O O Pa O O B O O O Pa Pa O O Pa O O O O O O O", "tags": "10000011001001100010110110111100101010111001000100110000111000100000101021221112222212211222121221111221111112211112122111212222222222111122111111111111111111111111111111", "positions_angstrom": [[8.543, 9.285, 9.838], [5.124, 1.172, 6.468], [5.323, 3.706, 8.806], [8.865, 1.651, 6.171], [7.66, 2.62, 6.69], [10.136, 1.412, 7.141], [0.626, 9.625, 14.493], [3.78, 0.418, 10.683], [8.237, 4.099, 6.437], [4.528, 6.225, 8.812], [10.141, 7.951, 12.903], [8.641, 9.618, 8.298], [7.549, 8.554, 5.446], [3.513, 1.104, 12.138], [3.612, 2.704, 12.039], [0.167, 6.698, 8.832], [8.772, 8.165, 7.596], [3.753, 8.69, 9.273], [2.9, 9.996, 9.661], [9.89, 0.076, 8.019], [9.827, 3.844, 10.455], [4.525, 0.609, 13.286], [0.75, 8.021, 8.036], [9.497, 7.018, 11.778], [0.888, 0.33, 11.429], [2.434, 0.303, 8.332], [7.349, 8.758, 10.793], [7.96, 7.538, 11.644], [2.918, 4.138, 11.771], [3.23, 4.479, 10.216], [5.025, 7.752, 8.856], [9.002, 6.321, 5.627], [6.15, 1.867, 10.542], [10.246, 2.674, 8.169], [9.876, 9.432, 13.489], [6.013, 2.256, 9.003], [10.038, 10.433, 12.205], [3.163, 4.462, 7.409], [9.915, 2.38, 9.79], [1.298, 4.022, 12.186], [5.445, 1.036, 15.429], [3.552, 1.296, 6.088], [1.809, 5.321, 7.106], [6.722, 8.737, 17.029], [9.44, 5.14, 6.656], [1.423, 5.681, 8.659], [2.34, 0.419, 6.722], [10.178, 4.107, 12.016], [8.935, 7.883, 5.987], [7.305, 10.165, 7.573], [1.546, 9.647, 10.514], [8.48, 9.709, 14.231], [4.047, 4.688, 8.801], [1.264, 8.144, 6.487], [5.156, 1.198, 8.106], [0.493, 4.634, 6.386], [6.141, 8.1, 9.965], [7.388, 1.202, 11.37], [8.661, 1.512, 10.392], [9.471, 5.82, 8.133], [0.996, 1.225, 6.316], [10.416, 8.448, 5.583], [9.551, 5.534, 12.388], [2.024, 6.709, 6.24], [6.22, 2.295, 5.978], [6.49, 9.203, 6.525], [7.465, 2.416, 8.294], [5.609, 8.139, 7.381], [10.282, 7.036, 10.353], [2.268, 9.375, 6.199], [0.682, 1.594, 10.426], [5.518, 10.246, 5.79], [4.586, 5.032, 24.504], [5.549, 3.02, 18.734], [7.07, 10.281, 22.736], [8.545, 3.281, 24.123], [9.472, 6.794, 20.407], [3.204, 8.561, 20.719], [9.772, 0.941, 16.303], [1.82, 3.278, 22.737], [4.588, 8.53, 24.5], [7.068, 3.282, 22.741], [9.793, 3.29, 22.536], [4.588, 1.531, 24.501], [0.445, 8.539, 20.845], [5.956, 5.032, 23.031], [4.546, 10.283, 22.544], [5.727, 1.584, 20.916], [7.329, 1.68, 17.132], [1.821, 6.778, 22.74], [2.146, 1.526, 24.551], [9.84, 1.533, 24.489], [8.406, 8.557, 20.575], [0.707, 5.028, 23.022], [1.679, 5.244, 17.026], [7.4, 8.532, 24.552], [2.145, 5.026, 24.552], [8.453, 1.502, 20.607], [9.53, 8.547, 16.591], [3.213, 5.015, 20.718], [1.777, 1.542, 19.237], [0.71, 8.527, 23.02], [4.542, 6.783, 22.545], [8.41, 5.054, 20.619], [5.72, 10.325, 19.008], [9.487, 3.039, 13.002], [6.958, 1.489, 19.233], [1.044, 6.237, 14.693], [6.872, 8.481, 19.125], [0.711, 1.527, 23.02], [7.401, 1.53, 24.551], [5.702, 8.517, 20.878], [0.459, 4.998, 20.802], [9.577, 10.262, 20.356], [4.324, 3.269, 20.413], [2.146, 8.529, 24.551], [5.738, 4.939, 20.777], [7.07, 6.781, 22.741], [1.823, 10.278, 22.734], [1.794, 5.024, 19.193], [2.911, 10.287, 18.887], [8.121, 6.78, 18.803], [9.839, 5.033, 24.497], [9.531, 3.312, 20.411], [9.841, 8.53, 24.492], [8.546, 6.779, 24.124], [4.541, 3.286, 22.546], [9.793, 6.782, 22.535], [7.399, 5.031, 24.554], [3.291, 3.277, 24.13], [8.547, 10.279, 24.121], [5.958, 1.53, 23.029], [9.796, 10.282, 22.535], [3.293, 10.277, 24.127], [0.431, 10.3, 18.846], [6.945, 5.116, 19.059], [0.269, 3.246, 18.755], [4.291, 6.776, 20.447], [3.292, 6.777, 24.13], [5.959, 8.531, 23.029], [4.322, 10.287, 20.442], [0.32, 6.806, 18.863], [2.826, 6.784, 19.016], [1.785, 8.569, 19.243], [8.211, 10.25, 18.698], [2.218, 4.593, 14.845], [5.844, 2.993, 16.255], [4.412, 0.53, 14.66], [3.329, 0.001, 15.261], [5.622, 6.778, 18.94], [1.811, 1.638, 17.164], [9.576, 3.078, 16.697], [1.706, 8.396, 17.103], [8.173, 3.332, 18.826], [8.291, 2.664, 13.582], [0.598, 3.245, 15.255], [0.456, 1.567, 20.846], [3.215, 1.527, 20.705], [1.415, 10.433, 16.226], [0.204, 6.83, 16.619], [3.369, 5.096, 12.985], [7.975, 2.992, 14.87], [8.0, 10.07, 16.335], [6.566, 4.692, 16.984], [7.425, 1.906, 12.827], [6.999, 10.129, 11.583], [2.851, 3.309, 18.954], [1.978, 0.756, 12.554], [9.352, 5.089, 16.636], [3.947, 3.629, 15.509]]}, "structure_after_r2SCAN": {"cell_angstrom": [10.5, 10.5, 30.0], "elements": "O Si O O Si Si O O O O O Si O Si O Si O O Si O O O O Si Si O Si O Si O Si O O O Si Si O O Si O O O Si O Si O Si Si Si O O O Si Si O O O Si O O O O O O O Si O O O O O O O O O Hf Hf O O O O O O O O Hf O O O O O O O Hf O O O O O O Hf Hf O O O O Hf O Hf Hf O O O Hf Hf O O O O Hf O O O Hf O Hf O O O Hf Hf Hf O Hf O Hf O Hf Hf Hf Hf O O Hf O Pa Pa B O O O Pa O O B O O O Pa Pa O O Pa O O O O O O O", "tags": "10000011001001100010110110111100101010111001000100110000111000100000101021221112222212211222121221111221111112211112122111212222222222111122111111111111111111111111111111", "positions_angstrom": [[8.559, 9.253, 9.83], [5.124, 1.172, 6.468], [5.323, 3.706, 8.806], [8.865, 1.651, 6.171], [7.66, 2.62, 6.69], [10.136, 1.412, 7.141], [1.04, 9.703, 14.34], [3.862, 0.469, 10.623], [8.237, 4.099, 6.437], [4.528, 6.225, 8.812], [10.419, 7.908, 12.838], [8.641, 9.618, 8.298], [7.549, 8.554, 5.446], [3.627, 1.145, 12.087], [3.747, 2.751, 12.052], [0.167, 6.698, 8.832], [8.772, 8.165, 7.596], [3.753, 8.69, 9.273], [2.953, 10.022, 9.648], [9.89, 0.076, 8.019], [9.851, 3.838, 10.494], [4.627, 0.589, 13.213], [0.75, 8.021, 8.036], [9.586, 7.006, 11.802], [0.994, 0.394, 11.386], [2.434, 0.303, 8.332], [7.385, 8.736, 10.809], [8.061, 7.574, 11.714], [3.012, 4.156, 11.735], [3.236, 4.461, 10.181], [5.025, 7.752, 8.856], [9.002, 6.321, 5.627], [6.219, 1.862, 10.538], [10.246, 2.674, 8.169], [10.239, 9.397, 13.431], [6.013, 2.256, 9.003], [10.174, 10.436, 12.176], [3.163, 4.462, 7.409], [9.966, 2.395, 9.785], [1.422, 4.134, 12.111], [5.614, 1.168, 15.293], [3.552, 1.296, 6.088], [1.809, 5.321, 7.106], [7.66, 8.268, 17.06], [9.44, 5.14, 6.656], [1.423, 5.681, 8.659], [2.34, 0.419, 6.722], [10.31, 4.118, 12.028], [8.935, 7.883, 5.987], [7.305, 10.165, 7.573], [1.621, 9.674, 10.516], [8.864, 9.571, 14.25], [4.047, 4.688, 8.801], [1.264, 8.144, 6.487], [5.156, 1.198, 8.106], [0.493, 4.634, 6.386], [6.159, 8.068, 9.988], [7.481, 1.186, 11.323], [8.737, 1.46, 10.321], [9.471, 5.82, 8.133], [0.996, 1.225, 6.316], [10.416, 8.448, 5.583], [9.611, 5.518, 12.423], [2.024, 6.709, 6.24], [6.22, 2.295, 5.978], [6.49, 9.203, 6.525], [7.465, 2.416, 8.294], [5.609, 8.139, 7.381], [10.3, 7.015, 10.351], [2.268, 9.375, 6.199], [0.765, 1.644, 10.388], [5.518, 10.246, 5.79], [5.522, 4.633, 24.47], [6.535, 2.782, 18.802], [8.007, 9.882, 22.702], [9.481, 2.882, 24.089], [10.407, 6.382, 20.416], [4.131, 8.137, 20.651], [10.388, 0.717, 16.329], [2.757, 2.879, 22.704], [5.524, 8.131, 24.467], [8.004, 2.883, 22.707], [10.729, 2.891, 22.502], [5.525, 1.132, 24.467], [1.383, 8.164, 20.811], [6.892, 4.633, 22.997], [5.482, 9.884, 22.51], [6.641, 1.205, 20.867], [7.636, 1.124, 17.124], [2.757, 6.379, 22.706], [3.082, 1.127, 24.517], [10.776, 1.134, 24.456], [9.344, 8.15, 20.538], [1.643, 4.629, 22.989], [2.133, 4.725, 17.06], [8.336, 8.133, 24.518], [3.081, 4.627, 24.519], [9.367, 1.108, 20.598], [10.408, 8.477, 16.45], [4.114, 4.623, 20.699], [2.696, 1.148, 19.178], [1.646, 8.128, 22.986], [5.478, 6.384, 22.511], [9.321, 4.63, 20.517], [6.636, 9.887, 19.037], [9.769, 2.995, 13.046], [7.853, 1.112, 19.204], [1.575, 6.226, 14.972], [7.812, 8.094, 19.116], [1.647, 1.128, 22.986], [8.337, 1.131, 24.517], [6.624, 8.094, 20.854], [1.37, 4.624, 20.819], [10.498, 9.871, 20.325], [5.24, 2.895, 20.403], [3.082, 8.13, 24.517], [6.653, 4.572, 20.773], [8.006, 6.382, 22.707], [2.759, 9.88, 22.701], [2.705, 4.637, 19.205], [3.799, 9.893, 18.819], [9.203, 6.403, 18.662], [10.775, 4.634, 24.463], [10.43, 2.887, 20.399], [10.777, 8.131, 24.458], [9.482, 6.38, 24.09], [5.477, 2.887, 22.512], [10.729, 6.383, 22.502], [8.335, 4.632, 24.52], [4.227, 2.878, 24.096], [9.483, 9.88, 24.087], [6.894, 1.131, 22.995], [10.732, 9.883, 22.502], [4.229, 9.878, 24.093], [1.325, 9.871, 18.78], [7.862, 4.682, 18.992], [1.256, 2.932, 18.866], [5.247, 6.367, 20.41], [4.229, 6.378, 24.096], [6.895, 8.132, 22.995], [5.216, 9.881, 20.413], [1.289, 6.392, 18.939], [3.812, 6.357, 18.904], [2.711, 8.133, 19.199], [9.109, 9.91, 18.675], [2.992, 4.717, 14.908], [6.535, 2.803, 16.261], [4.643, 0.491, 14.592], [3.728, -0.259, 15.258], [6.645, 6.367, 18.951], [2.247, 1.326, 17.111], [10.955, 2.776, 16.733], [2.335, 7.937, 17.089], [9.178, 2.825, 18.67], [8.595, 2.508, 13.57], [1.584, 3.096, 15.024], [1.393, 1.138, 20.787], [4.135, 1.141, 20.639], [1.884, 9.883, 16.262], [0.552, 6.472, 16.827], [3.599, 5.15, 12.873], [8.359, 2.602, 14.904], [8.658, 9.84, 16.35], [7.381, 4.435, 16.997], [7.662, 1.919, 12.746], [7.06, 10.126, 11.585], [3.805, 2.919, 18.871], [2.089, 0.85, 12.481], [10.056, 4.657, 16.556], [4.775, 3.949, 15.541]]}, "run_times": ["melt and quench of 2 cells with the learned potential PET-MAD, 64 runs (170 atoms): 2,174 to 5,826 s each on 4 vCPUs (AMD EPYC, Intel Xeon).", "r²SCAN relaxation, 128 runs (170 atoms): 224 to 2,794 s each on 16 vCPUs (AMD EPYC, Intel Xeon).", "HSE06 single point, 4 runs (170 atoms): 547 to 1,471 s each on 16 vCPUs (AMD EPYC, Intel Xeon)."]}